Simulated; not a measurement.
{"formula": "La2CePt3Sn3", "space_group": "Amm2", "property": "Mössbauer parameters", "of": {"nucleus": "119Sn"}, "method": {"name": "r²SCAN", "program": "dft", "known_error": "In our tests its isomer shifts missed 27 measured ones by 0.12 mm/s on average, and its splittings were typically a quarter off, and too large for tin(II)."}, "notes": ["The parameters are for atoms at rest. Velocities are for the γ ray of 23.87 keV. The splitting has the sign of eQVzz, for the excited level's tabulated quadrupole moment Q of −132 mb (Stone, IAEA, INDC(NDS)-0833, 2021). A site's number counts its element's sites in the structure's order.", "The hyperfine field rests on the calculated magnetic order, leaves out its orbital and dipolar parts, and isn't given as a value. At Sb in Pd₂MnSb it was 15% too large (Phys. Rev. C 13, OSTI 7362589).", "The isomer shift is against CaSnO₃ or SnO₂, from the density at the nucleus by a straight line that is fitted to the measured shifts of 27 sites. How well it ranks similar crystals hasn't been tested.", "Spin–orbit coupling is left out, which can move the gradients at and beside Ce, Pt and Sn. In our tests it moved some heavy elements' by next to nothing, and Bi's in Bi₂Se₃ by over half.", "The gradients are those of the magnetic state, whose order, uneven filling of the orbitals or slight distortion can give a site a gradient or an asymmetry that the structure's symmetry forbids.", "The remaining notes are on the crystal's structure and ground state.", "r²SCAN leaves the 4f electron of trivalent Ce at the Fermi level, which can make an insulator a metal. A partly filled 4f shell has several states in r²SCAN, and a calculation can end in one that is up to 0.1 eV per atom above the lowest.", "r²SCAN can give a metal moments that are too large, or that the real one lacks, and can choose the wrong order."], "caution": "The crystal's structure or ground state is in some doubt; see the notes after the results.", "values": {"sites": {"Sn1": {"isomer_shift_mm_per_s": 1.82, "quadrupole_splitting_mm_per_s": -0.67, "Vzz_1e21_V_per_m2": 8.03, "asymmetry": 0.0, "Vzz_axis": "along c", "contact_hyperfine_field_T": null}, "Sn2": {"isomer_shift_mm_per_s": 1.83, "quadrupole_splitting_mm_per_s": -0.63, "Vzz_1e21_V_per_m2": 7.61, "asymmetry": 0.11, "Vzz_axis": "at 48° to its shortest bond (to Pt)", "contact_hyperfine_field_T": null}}, "mean_isomer_shift_mm_per_s": 1.83}, "structure": {"cell": {"a": 4.184, "b": 13.285, "c": 7.676}, "sites": [["La", "4d", 0, 0.2074, 0], ["Ce", "2a", 0, 0, 0.3762], ["Pt", "2a", 0, 0, 0.7928], ["Pt", "4e", 0.5, 0.1645, 0.2941], ["Sn", "2b", 0.5, 0, 0.0422], ["Sn", "4e", 0.5, 0.1232, 0.6677]], "relaxed_in": "r²SCAN", "starting_structure": "a calculated one from the Open Quantum Materials Database"}, "ground_state": {"method": "r²SCAN", "program": "dft", "energy_above_hull_meV_per_atom": 6, "magnetic_order": "ferromagnetic", "kind_of_order_is_decided_in_this_method": false}, "notes_on_the_results": {"notes": ["At Sn1 the calculation gives a contact hyperfine field of −0.9 T, counted as positive along the crystal's net spin moment.", "At Sn2 the calculation gives a contact hyperfine field of −1.3 T, counted as positive along the crystal's net spin moment.", "By Löwdin's projections, Sn1's valence shell holds 1.39 s and 2.86 p electrons, of which the p orbital along the axis of Vzz holds 0.87 electrons, and the two across it 0.99 each on average; Sn2's valence shell holds 1.39 s and 2.86 p electrons, of which the p orbital along the axis of Vzz holds 0.87 electrons, and the two across it 0.99 each on average. These counts move charge from anions to cations, so they compare only between sites with like neighbours, and to about 0.03 electron. In our tests an imbalance of under 0.2 electron followed the gradient poorly. In a few test crystals an s electron was worth about +3.6 mm/s of shift, and a p electron −0.4.", "The remaining notes are on the crystal's structure and ground state.", "The magnetic order is undecided, since the lowest states are too close to rank with confidence."]}, "run_times": {"this_property": ["r²SCAN single point with electric field gradients, 2 runs (9 atoms, spin-polarised): 5.8 min (960 k-points) and 10 min (1,920 k-points) on 16 vCPUs (Intel Xeon).", "r²SCAN single point (9 atoms, 576 k-points, spin-polarised): 2.9 min on 16 vCPUs (Intel Xeon).", "Together these used 5.0 vCPU-hours."]}}